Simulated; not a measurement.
{"formula": "TaFe2B2", "space_group": "I4/mmm", "property": "magnetic moments under pressure", "method": {"name": "r²SCAN, from cells of slightly less and more volume with the shape and atoms relaxed, at 0 K", "program": "dft", "known_error": "In our tests of r²SCAN on three strongly magnetic metals, the net moment's fall with pressure was within 12% of the measured one in two of them, but three times too small in YFe₂, and in 29 crystals whose d ln m/d ln V was 1 or more, another meta-GGA found no magnetic order in half, and typically differed by a factor of two in the rest."}, "notes": ["The values leave out spin–orbit coupling.", "The remaining notes are on the crystal's structure and ground state.", "r²SCAN puts the magnetic metals Cr, Fe and Co too low in energy beside many of their compounds, so one that has been made can seem unstable, most of all where that element is among its competing phases.", "r²SCAN can give a metal moments that are too large, or that the real one lacks, and can choose the wrong order."], "caution": "The crystal's structure or ground state is in some doubt; see the notes after the results.", "structure": {"cell": {"a": 3.296, "c": 9.189}, "sites": [["Ta", "2a", 0, 0, 0], ["Fe", "4d", 0, 0.5, 0.25], ["B", "4e", 0, 0, 0.4054]], "relaxed_in": "r²SCAN", "starting_structure": "a calculated one from the Alexandria database"}, "values": {"log_moment_slope_with_log_volume": 1.84, "hydrostatic_bulk_modulus_GPa": 245}, "ground_state": {"method": "r²SCAN", "program": "dft", "energy_above_hull_meV_per_atom": 55, "magnetic_order": "ferromagnetic", "kind_of_order_is_decided_in_this_method": false}, "notes_on_the_results": {"notes": ["With 2% less and more volume (steps of 0.02 in ln V), and the shape and atoms relaxed, in the same magnetic order, the pressure changes by +5.20 and −4.61 GPa, which is a bulk modulus of 245 GPa. Each 1% of volume changes a by 0.32% and c by 0.36%.", "The integral of the spin density's size, which is 0.98 μB per atom, changes by −3.40% when squeezed and by +3.95% when stretched, so d ln m/d ln V is 1.84. The net moment changes by −0.118 and +0.134 μB per formula unit.", "The remaining notes are on the crystal's structure and ground state.", "The magnetic order is undecided, since the lowest states are too close to rank with confidence."]}, "run_times": {"this_property": ["r²SCAN relaxation in a fixed cell, 7 runs (5 atoms, 1,728 k-points, spin-polarised): from 5 s (2 steps) to 15 s (3 steps) on 16 vCPUs, summing to 84 s."]}}